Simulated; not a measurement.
{"series": "Permittivity and gap: Ruddlesden–Popper Srₙ₊₁TiₙO₃ₙ₊₁, as a (001) film at +1% biaxial strain", "what_changes": "n", "about": "These values are gathered from the members' own records, and the series may have further members that aren't given here. A pair of members is compared in the methods that have both. The methods disagree on it if two put it in opposite orders, each by more than any stated margin, and it's otherwise too close to tell if one is within that margin. Signs are counted likewise. A percentage is null where the mean size is within the margin. Agreement between methods doesn't show that they're right.", "quantities": [{"quantity": "1000 over the static permittivity normal to the film", "methods_and_checks": [{"for": ["1", "2", "3", "4"], "about": "DFT in VASP at 0 K, in small ordered cells, from structures that the learned potential PET-MAD proposed. Each functional has its own relaxations. A ferroelectric cell's permittivity is that of one frozen domain. So a dopant or strain that makes it more polar can lower it here, and yet raise it at room temperature, by bringing the Curie point nearer. No such permittivity has a check against measurements. Of the checks against measurements that bear on such cells, r²SCAN+rVV10 passed 2 and missed 3, as the members' records say."}, {"for": ["∞, the perovskite"], "about": "DFT in VASP at 0 K, in small ordered cells, from structures that the learned potential PET-MAD proposed. Each functional has its own relaxations. A ferroelectric cell's permittivity is that of one frozen domain. So a dopant or strain that makes it more polar can lower it here, and yet raise it at room temperature, by bringing the Curie point nearer. No such permittivity has a check against measurements. Of the checks against measurements that bear on such cells, r²SCAN+rVV10 passed 2 and missed 3, as the members' records say. Undoped SrTiO₃ is slightly ferroelectric here in r²SCAN+rVV10 and PBEsol, but not in the LDA, so a change that undoes this can raise its permittivity. The real crystal isn't polar even when cold, because of its ions' quantum motion, which is left out here."}], "agreement": {"margin": 0.6, "all methods": {"on_each_pair's_order": {"agree": 10, "disagree": 0}}, "PBEsol against r²SCAN+rVV10": {"on_each_pair's_order": {"agree": 10, "disagree": 0}, "mean_difference": -1.68, "mean_absolute_difference_as_percent_of_the_mean_size": 5.5}}}, {"quantity": "1000 over the mean static permittivity", "methods_and_checks": [{"for": ["1", "2", "3", "4"], "about": "DFT in VASP at 0 K, in small ordered cells, from structures that the learned potential PET-MAD proposed. Each functional has its own relaxations. A ferroelectric cell's permittivity is that of one frozen domain. So a dopant or strain that makes it more polar can lower it here, and yet raise it at room temperature, by bringing the Curie point nearer. No such permittivity has a check against measurements. Of the checks against measurements that bear on such cells, r²SCAN+rVV10 passed 2 and missed 3, as the members' records say."}, {"for": ["∞, the perovskite"], "about": "DFT in VASP at 0 K, in small ordered cells, from structures that the learned potential PET-MAD proposed. Each functional has its own relaxations. A ferroelectric cell's permittivity is that of one frozen domain. So a dopant or strain that makes it more polar can lower it here, and yet raise it at room temperature, by bringing the Curie point nearer. No such permittivity has a check against measurements. Of the checks against measurements that bear on such cells, r²SCAN+rVV10 passed 2 and missed 3, as the members' records say. Undoped SrTiO₃ is slightly ferroelectric here in r²SCAN+rVV10 and PBEsol, but not in the LDA, so a change that undoes this can raise its permittivity. The real crystal isn't polar even when cold, because of its ions' quantum motion, which is left out here."}], "agreement": {"margin": 0.3, "all methods": {"on_each_pair's_order": {"agree": 4, "disagree": 2, "too_close_to_tell": 4}}, "PBEsol against r²SCAN+rVV10": {"on_each_pair's_order": {"agree": 7, "disagree": 1, "too_close_to_tell": 2}, "mean_difference": -0.2, "mean_absolute_difference_as_percent_of_the_mean_size": 25.5}}}, {"quantity": "the permittivity between fields of ±1 MV/cm normal to the film", "methods_and_checks": ["DFT in VASP at 0 K, in small ordered cells, from structures that the learned potential PET-MAD proposed. Each functional has its own relaxations. Of the checks against measurements that bear on such cells, r²SCAN+rVV10 passed none and missed 1, as the members' records say."], "agreement": {"margin": 4.2, "all methods": {"on_each_pair's_order": {"agree": 10, "disagree": 0}}, "PBEsol against r²SCAN+rVV10": {"on_each_pair's_order": {"agree": 10, "disagree": 0}, "mean_difference": 3.32, "mean_absolute_difference_as_percent_of_the_mean_size": 6.2}}}, {"quantity": "the gap, in eV", "methods_and_checks": ["DFT in VASP at 0 K, in small ordered cells, from structures that the learned potential PET-MAD proposed. Each functional has its own relaxations, but for the hybrids and any G₀W₀, which are on the r²SCAN+rVV10 structures. Of the checks against measurements that bear on such cells, HSE06 passed 1 and missed none, as the members' records say."], "agreement": {"margin": 0.02, "all methods": {"on_each_pair's_order": {"agree": 5, "disagree": 3, "too_close_to_tell": 2}}, "PBEsol against r²SCAN+rVV10": {"on_each_pair's_order": {"agree": 6, "disagree": 2, "too_close_to_tell": 2}, "mean_difference": -0.368, "mean_absolute_difference_as_percent_of_the_mean_size": 15.8}, "HSE06 against r²SCAN+rVV10": {"on_each_pair's_order": {"agree": 9, "disagree": 0, "too_close_to_tell": 1}, "mean_difference": 1.13, "mean_absolute_difference_as_percent_of_the_mean_size": 48.2}, "dielectric-dependent hybrid against r²SCAN+rVV10": {"on_each_pair's_order": {"agree": 8, "disagree": 1, "too_close_to_tell": 1}, "mean_difference": 1.22, "mean_absolute_difference_as_percent_of_the_mean_size": 52.4}}}]}